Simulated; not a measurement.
{"formula": "HfTa3C4", "space_group": "Pm-3m", "property": "orbital make-up of the electronic states", "method": {"name": "r²SCAN, with Löwdin's projections of the states", "program": "our DFT code", "known_error": "In our tests on 61 crystals, our DFT code and VASP agreed within 0.05 eV on a centre and 1 point on a share nine times in ten, but another choice of orbitals often changes a share by 10 to 60% of itself, and typically moves a centre by 0.1 eV, or by 0.3 for an early metal's d and 0.7 for a metal's p."}, "notes": ["Our DFT code projects the states on free atoms' orbitals, made orthogonal by Löwdin's method, and our own script averages over energy, so counts and shares are approximate.", "A shell's centre is the mean energy of the middle 80% of its filled states, over all its element's atoms, and its marks are the means around their 10% and 90% points. Its count includes its share of the bonds, so a formally empty shell has one too.", "Energies are from the Fermi level, and states are counted down to −17 eV. A shell may have gaps between its marks, so its centre is a mean and needn't be a level. Weight in a distant band can pull a mark far out, and the centre too.", "Densities of states are of both spins, and are converged to about 5%, except beside narrow peaks and in dips. Those at the Fermi level are averaged over about 0.1 eV, so beside a steep edge they take in its tail.", "The rest of the states lies in shells that aren't named, such as most elements' outer s, or in no orbital, as between the atoms. Most metals' empty p shells aren't projected on, so their neighbours' counts and shares take in part of that weight.", "These states are calculated without spin–orbit coupling, which would split Hf 5d and Ta 5d."], "values": {"filled_shells": {"Hf 5d": {"electrons_per_atom": 2.9, "centre_eV": null, "lower_mark_eV": null, "upper_mark_eV": -1.8}, "Ta 5d": {"electrons_per_atom": 3.6, "centre_eV": null, "lower_mark_eV": null, "upper_mark_eV": -1.3}, "C 2p": {"electrons_per_atom": 3.4, "centre_eV": -4.64, "lower_mark_eV": -6.8, "upper_mark_eV": -2.0}}, "states_at_the_fermi_level_per_eV_per_atom": 0.27, "mean_states_per_eV_per_atom_in_ranges_from_the_fermi_level": {"−1.5 to 0 eV": 0.22, "−0.3 to 0 eV": 0.26, "0 to 0.3 eV": 0.29, "0 to 1.5 eV": 0.34}, "shares_at_the_fermi_level_percent": {"Ta 5d": 59, "C 2p": 25, "Hf 5d": 11, "the rest": 5}, "states_at_the_fermi_level_per_eV_per_atom_of_its_element": {"Hf 5d": 0.24, "Ta 5d": 0.43, "C 2p": 0.14}}, "structure": {"cell": {"a": 4.5}, "sites": [["Hf", "1a", 0, 0, 0], ["Ta", "3c", 0, 0.5, 0.5], ["C", "1b", 0.5, 0.5, 0.5], ["C", "3d", 0.5, 0, 0]], "relaxed_in": "r²SCAN", "starting_structure": "a calculated one from the Alexandria database"}, "ground_state": {"method": "r²SCAN", "program": "our DFT code", "energy_above_hull_meV_per_atom": 11, "magnetic_order": "none"}, "notes_on_the_results": {"notes": ["Part of Hf 5d lies far down, among the s bands, which pull its lower mark down to −12.2 eV, and can pull its centre too, which comes out at −5.35 eV, so neither is given as a value.", "Part of Ta 5d lies far down, among the s bands, which pull its lower mark down to −10.8 eV, and can pull its centre too, which comes out at −4.97 eV, so neither is given as a value.", "Within 1.5 eV of the Fermi level the density of states, per eV and atom and averaged over about 0.1 eV, is highest (0.50) at the upper end of that range. Within 1.5 eV of the Fermi level it is lowest (0.15) at the lower end of that range."]}, "run_times": {"this_property": ["Our DFT code, r²SCAN single point with density of states (8 atoms, 8×8×8 k-mesh, 15×15×15 k-mesh for the density of states): 15 s on 4 vCPUs (AMD EPYC)."]}}